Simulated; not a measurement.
{"formula": "Ni5Ir2GaSi2", "space_group": "P4/mbm", "property": "relaxed structure and formation energy", "method": {"name": "r²SCAN", "program": "dft", "known_error": "On magnetic metals in our tests, it missed measured formation enthalpies by 0.08 eV per atom and volumes by 2% on average. Its competing phases and elements may have used any of our builds. Put on one zero, their energies agreed within 0.13 meV per atom in nine of ten, but about one magnetic run in fifty ended in another state."}, "notes": ["A learned potential took the relaxation's first steps, and DFT finished it. No distortion of lower symmetry was looked for, except any that an order of spins or orbitals brings, so the crystal may be unstable against one.", "The values with spin–orbit coupling rest on a further run, with no atom moved and the spins started along c. All the others leave it out.", "The hull is built from a list of measured and predicted phases of these elements, in the same method. Most of those were relaxed by a learned potential and then loosely by DFT, which in a few left the potential's cell as it was.", "In our tests the cohesive energies of 22 transition metals missed by 0.4 eV per atom on average, and a compound carries its elements' errors in proportion.", "The states at the Fermi level are averaged over about 0.1 eV.", "A label such as Ni1 counts that element's sites, in the structure's order.", "Our list of phases has no other structure of this formula, so none was compared."], "caution": "Some of these results are doubtful; see the notes after them.", "structure": {"cell": {"a": 8.115, "c": 3.605}, "sites": [["Ni", "2c", 0, 0.5, 0.5], ["Ni", "8j", 0.0708, 0.2026, 0.5], ["Ir", "4g", 0.1695, 0.6695, 0], ["Ga", "2a", 0, 0, 0], ["Si", "4g", 0.3745, 0.8745, 0]], "relaxed_in": "r²SCAN", "before_relaxation": {"source": "a calculated one from the Alexandria database", "space_group": "P4/mbm", "cell": {"a": 8.213, "c": 3.633}, "sites": [["Ni", "2c", 0, 0.5, 0.5], ["Ni", "8j", 0.0713, 0.2026, 0.5], ["Ir", "4g", 0.1691, 0.6691, 0], ["Ga", "2a", 0, 0, 0], ["Si", "4g", 0.3741, 0.8741, 0]]}}, "values": {"formation_energy_eV_per_atom": -0.379, "energy_above_hull_meV_per_atom": 81, "cohesive_energy_eV_per_atom": 5.35, "band_gap_eV": 0.0, "states_at_fermi_level_per_eV_per_atom": 0.7, "unenhanced_sommerfeld_coefficient_mJ_per_K2_per_mol_of_atoms": 1.66, "density_g_per_cm3": 11.24, "volume_Å3_per_atom": 11.87, "magnetic_order": "ferromagnetic", "kind_of_order_is_decided_in_this_method": false, "net_moment_μB_per_formula_unit": 0.79, "formation_energy_with_spin_orbit_eV_per_atom": -0.374, "band_gap_with_spin_orbit_eV": 0.0, "states_at_fermi_level_with_spin_orbit_per_eV_per_atom": 0.73, "dimensions_of_bonding": 3, "is_polar": false, "nearest_neighbours_Å": {"Ni–Si": 2.31, "Ir–Si": 2.35, "Ni–Ga": 2.51}, "neighbours": {"Ni1": "4 Si at 2.31 Å, 4 Ni at 2.48 Å and 4 Ir at 2.65 Å", "Ni2": "2 Si at 2.32 Å, 4 Ni (2 at 2.46, 1 at 2.48 and 1 at 2.60 Å), 2 Ga at 2.51 Å and 4 Ir (2 at 2.79 and 2 at 2.85 Å)", "Ir": "3 Si (1 at 2.35 and 2 at 2.42 Å), 10 Ni (2 at 2.65, 4 at 2.79 and 4 at 2.85 Å) and 2 Ga at 3.01 Å", "Ga": "8 Ni at 2.51 Å and 4 Ir at 3.01 Å", "Si": "6 Ni (2 at 2.31 and 4 at 2.32 Å) and 3 Ir (1 at 2.35 and 2 at 2.42 Å)"}, "shortest_distances_of_other_pairs_Å": {"Si–Si": 2.88, "Ga–Si": 3.2, "Ir–Ir": 3.61, "Ga–Ga": 3.61}, "lowest_mixture_of_other_formulas": [{"formula": "NiIrSi", "space_group": "F-43m", "share_of_atoms": 0.6, "formation_energy_eV_per_atom": -0.581, "structure_is_from": "OQMD"}, {"formula": "Ni3Ga", "space_group": "Pm-3m", "share_of_atoms": 0.4, "formation_energy_eV_per_atom": -0.278, "structure_is_from": "the Materials Project"}], "energy_above_that_mixture_meV_per_atom": 81}, "notes_on_the_results": {"notes": ["The formation energy is relative to ferromagnetic fcc Ni, fcc Ir, α-Ga and diamond Si.", "The magnetic order is undecided, since the lowest states are too close to rank with confidence. DFT often gives a metal weak moments that the real one lacks, so this one's may not be real."]}, "run_times": {"relaxation_and_ground_state": ["The learned potential PET-OMat, first guess at the structure, which DFT may not use (20 atoms): 13 s on 4 vCPUs (AMD EPYC).", "r²SCAN single point, 7 runs (20 atoms): from 20 s (144 k-points, light settings) to 51 s (126 k-points, spin-polarised, light settings) on 4 vCPUs (Intel Xeon), summing to 4.1 min.", "r²SCAN single point, 8 runs: from 13 s (20 atoms, 400 k-points) to 1.7 min (20 atoms, 126 k-points, spin-polarised, light settings) on 16 vCPUs (Intel Xeon), summing to 5.5 min.", "r²SCAN relaxation, 4 runs (20 atoms, spin-polarised, 4 steps): from 29 s (160 k-points) to 58 s (400 k-points) on 16 vCPUs (Intel Xeon), summing to 3.0 min.", "r²SCAN single point with band energies (20 atoms, 400 k-points, bands at 118 k-points, spin-polarised): 78 s on 16 vCPUs (Intel Xeon).", "r²SCAN single point with density of states (20 atoms, 108 k-points, 864-point k-mesh for the density of states, spin-polarised): 44 s on 16 vCPUs (Intel Xeon).", "r²SCAN+SOC single point with density of states (20 atoms, 108 k-points, 864-point k-mesh for the density of states): 2.7 min on 16 vCPUs (Intel Xeon).", "Together these used 3.8 vCPU-hours."]}}